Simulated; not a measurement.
{"formula": "Al2S3", "space_group": "R-3c", "property": "electronic permittivity and Born charges", "method": {"name": "HSE06 perturbation theory, with the ions held, on the structure from r²SCAN", "program": "dft", "known_error": "In our tests of HSE06 on 19 crystals without moments, the electronic permittivity was typically 2% from the measured one, and at worst 35% too low."}, "notes": ["The indices and the reflectance, at normal incidence, hold well below the gap and above the vibrations, and the polarisability is by Clausius and Mossotti's relation. A single permittivity is a mean over directions, and the single index and the reflectance follow from the mean electronic permittivity. The principal indices are listed lowest first, and the birefringence is their spread.", "Tensors have x along a and y in the plane of a and b, and a Born tensor is that of the atom at its site's listed position, with a row for each direction of the field.", "The structure's stability wasn't tested in HSE06.", "The remaining notes are on the crystal's structure and ground state.", "A real form can lie above another if it is made at high pressure or temperature. DFT can also misrank two forms, as r²SCAN puts rutile above anatase, and hcp Co above bcc.", "The gap in r²SCAN is typically 20 to 30% too narrow, by our tests."], "caution": "The crystal's structure or ground state is in some doubt; see the notes after the results.", "values": {"electronic_permittivity": 6.35, "refractive_index": 2.52, "principal_refractive_indices": [2.509, 2.509, 2.543], "birefringence": 0.035, "reflectance_below_the_gap": 0.187, "electronic_polarisability_Å3_per_formula_unit": 13.2, "electronic_permittivity_tensor": [[6.29, 0, 0], [0, 6.29, 0], [0, 0, 6.47]], "born_charges_e": [{"site": "Al", "mean": 3.38, "tensor": [[3.38, 0.16, 0], [-0.16, 3.38, 0], [0, 0, 3.4]]}, {"site": "S", "mean": -2.25, "tensor": [[-2.32, 0, 0], [0, -2.18, 0.54], [0, 0.7, -2.26]]}]}, "structure": {"cell": {"a": 6.04, "c": 16.372}, "sites": [["Al", "12c", 0, 0, 0.1514], ["S", "18e", 0.3066, 0, 0.25]], "relaxed_in": "r²SCAN", "starting_structure": "a calculated one from the Materials Project"}, "ground_state": {"method": "r²SCAN", "program": "dft", "energy_above_hull_meV_per_atom": 38, "magnetic_order": "none"}, "notes_on_the_results": {"notes": ["The remaining notes are on the crystal's structure and ground state.", "The crystal lies 38 meV per atom above another structure of this formula, one from the Materials Project in space group I4_1/amd."]}, "run_times": {"this_property": ["HSE06 single point (10 atoms, 16 k-points): 10 s on 16 vCPUs (AMD EPYC).", "HSE06 DFPT permittivity and Born charges with their ground state (10 atoms, 16 k-points, 32-point k-mesh for the field's response in a reduced basis, 600-point k-mesh for the sum of the electric susceptibility, 2×2×2 k-mesh for the exact exchange in that response): 5.5 min on 32 vCPUs (AMD EPYC).", "Together these used 3.0 vCPU-hours."]}}